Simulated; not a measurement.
{"formula": "La4PtAg2In", "space_group": "R-3m", "property": "optical response and colour of a metal", "method": {"name": "r²SCAN", "program": "dft", "known_error": "In our tests on 21 metals, its reflectance near 633 nm missed the measured one by 4 percentage points in the median, but by 19 to 28 in copper, TiN and AuAl₂, and in an earlier test by 38 in VN."}, "notes": ["The spectrum is that of independent particles, without local fields or spin–orbit coupling. The free electrons' damping isn't calculated, but taken as 0.1 eV. The transitions between bands are smeared by 0.1 eV, and their lifetimes, which would smooth peaks and dips, are left out.", "A reflectance is a flat surface's at normal incidence, and the colour is that of its mirror reflection in daylight. They and ε are means over polarisations. The film is free-standing and has that mean ε, and the sunlight is AM1.5G. The sphere is far smaller than the wavelength, and a value for a range is a mean over photon energy. The dip is the lowest clear local minimum from 390 to 750 nm, and its place is only rough.", "r²SCAN puts the filled d bands of Ag too high, so any transitions from them begin too low, in a true metal by some tenths of an eV. r²SCAN misplaces the f levels of La, so the transitions from or to them are unreliable.", "The lowest plasmon is taken as the first energy at which ε₁ rises through zero with an ε₂ under 2, or under 5 if that zero is sharp. The strongest peak of energy loss can lie far higher. Over 8 eV ε₁ often grazes zero, so the plasmon can be many eV wide, and another zero could have counted. Its energy hasn't been tested against measurement."], "structure": {"cell": {"a": 5.393, "c": 26.204}, "sites": [["La", "6c", 0, 0, 0.1137], ["La", "6c", 0, 0, 0.3678], ["Pt", "3a", 0, 0, 0], ["Ag", "6c", 0, 0, 0.2369], ["In", "3b", 0, 0, 0.5]], "relaxed_in": "r²SCAN", "starting_structure": "a calculated one from the Alexandria database"}, "values": {"unscreened_plasma_energy_of_free_electrons_eV": 3.45, "least_unscreened_plasma_energy_over_polarisations_eV": 3.13, "polarisation_of_plasmon_and_onset": "across c", "lowest_plasmon_eV": 11.21, "interband_onset_eV": null, "reflectance_percent": {"450 nm": 46, "550 nm": 56, "633 nm": 53, "650 nm": 53}, "permittivity_at_633_nm": {"ε1": -1.3, "ε2": 18}, "dip_in_reflectance": {"wavelength_nm": 700, "reflectance_percent": 52}, "interband_ε2": {"0.5 eV": 51, "0.75 eV": 41, "1 eV": 38, "1.25 eV": 26, "1.5 eV": 18, "2 eV": 17, "3 eV": 9.3, "5 eV": 7.3}, "plasmonic_quality_−ε1/ε2_at_633_nm": 0.07, "colour_CIELAB": {"L*": 79, "a*": -6, "b*": 8, "C*": 10}, "sunlight_absorbed_by_an_opaque_piece_percent": 42, "daylight_through_a_10_nm_film_percent": 27, "width_of_hyperbolic_range_eV": 0.0, "absorption_of_a_small_sphere_in_water_um2_per_um3": {"400 to 700 nm": 22, "700 to 1350 nm": 6.5}, "mean_interband_ε2_from_800_to_2500_nm": 34}, "ground_state": {"method": "r²SCAN", "program": "dft", "energy_above_hull_meV_per_atom": 17, "magnetic_order": "none"}, "notes_on_the_results": {"notes": ["The free electrons' plasma energy is 3.45 eV (3.6 across c and 3.1 along c). The plasmon is given for light polarised across c, where the crystal conducts best. That polarisation's ε₁ first rises through zero at 1.79 eV, but with an ε₂ of 16 that is too damped to count as a plasmon. The lowest zero that is sharp, or has little loss, is the plasmon at 11.21 eV.", "For light polarised across c, the ε₂ of the transitions between bands is already over 1 at 0.3 eV, the lowest energy that is looked at, so no onset is given. A clear window, in which it stays under 1 just above the plasmon, is looked for only where the plasmon lies under 5 eV.", "At 633 nm, depending on the polarisation, it reflects 52% across c and 55% along c, a contrast of 3 points.", "The absorption of a small sphere of it in water has no strong, clear peak between 0.5 and 5 eV, but rises to 69 μm² per μm³ by 5 eV. The sphere's plasmon needs ε₁ near −3.5 and a small ε₂.", "From 0.67 eV to 1.02 eV, ε₁ is negative for one polarisation and positive for another, and that is the widest of several such stretches. But to count as hyperbolic it has to be larger in size than ε₂ in both, and no such range is 0.05 eV wide. Within that stretch it comes nearest at 0.88 eV, where ε is −13 + 41i across c and 8.1 + 41i along c."]}, "run_times": {"this_property": ["r²SCAN single point with independent-particle optics (8 atoms, 256 k-points, 173 bands, k·p interpolation between the k-points): 98 s on 4 vCPUs (AMD EPYC)."]}}